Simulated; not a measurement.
{"formula": "Na3Ir(NO2)6", "space_group": "R-3m", "property": "Mössbauer parameters", "of": {"nucleus": "193Ir"}, "method": {"name": "r²SCAN", "program": "dft", "known_error": "These runs use's own PAW data, which differ from the ground state's."}, "notes": ["Spin–orbit coupling is left out, which can move the gradients at and beside Ir. In our tests it moved some heavy elements' by next to nothing, and Bi's in Bi₂Se₃ by over half.", "The remaining notes are on the crystal's structure and ground state.", "In our tests on compounds of Rh, Ir, Pd, Pt or Au with oxygen or a halogen, the gap in r²SCAN was typically 30 to 50% narrower than HSE06's, which may itself be too wide."], "values": {"sites": {"Ir": {"isomer_shift_mm_per_s": -0.84, "quadrupole_splitting_mm_per_s": -0.15, "Vzz_1e21_V_per_m2": -0.96, "asymmetry": 0, "Vzz_axis": "along c"}}}, "structure": {"cell": {"a": 7.945, "c": 14.698}, "sites": [["Na", "3a", 0, 0, 0], ["Na", "6c", 0, 0, 0.2327], ["Ir", "3b", 0, 0, 0.5], ["N", "18h", 0.1256, 0.8744, 0.5771], ["O", "18h", 0.1243, 0.8757, 0.6608], ["O", "18h", 0.1283, 0.8717, 0.1292]], "relaxed_in": "r²SCAN", "starting_structure": "a calculated one from the Materials Project"}, "ground_state": {"method": "r²SCAN", "program": "dft", "energy_above_hull_meV_per_atom": 72, "magnetic_order": "none"}, "notes_on_the_results": {"notes": ["The parameters are for atoms at rest. Velocities are for the γ ray of 73 keV. The splitting has the sign of eQVzz, for the ground level's tabulated quadrupole moment Q of +751 mb (Stone, IAEA, INDC(NDS)-0833, 2021).", "By Löwdin's projections in the DFT code, Ir's d orbitals hold 7.49 electrons, and dxy + dx²−y² − (dxz + dyz)/2 − dz² is −0.14, with z along the axis of Vzz. These counts move charge from anions to cations, so they compare only between sites with like neighbours, and to about 0.03 electron. A positive imbalance makes Vzz more positive, but uneven p orbitals, which aren't counted, often outweigh it.", "The isomer shift is against Ir metal, from the density at the nucleus by a straight line that is fitted to the measured shifts of 7 sites. So few sites make the known error itself unsure, and five of them are complex ions, which we calculated in salts of our own choice."]}, "run_times": {"this_property": ["r²SCAN single point with electric field gradients (22 atoms, 175 k-points): 19 s on 4 vCPUs (Intel Xeon).", "r²SCAN single point (22 atoms, 175 k-points): 15 s on 4 vCPUs (AMD EPYC).", "Together these used 2.3 vCPU-minutes."]}}